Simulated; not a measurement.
{"formula": "Cs2NaBiCl6", "space_group": "Fm-3m", "property": "relaxed structure and ground state", "method": {"name": "PBE", "program": "dft", "in_general": "The crystal is relaxed with density functional theory in a plane-wave PAW code, using PBE, a GGA functional, with spin. DFT starts from a learned potential's guess (PET-MAD or PET-OMat) where that lies near the starting structure, and from the starting structure too where the guess goes far. A few collinear magnetic orders are tried wherever a moment survives, and the relaxation keeps the starting symmetry unless such an order lowers it. All this is at 0 K, for perfectly ordered crystals, without zero-point energy, spin–orbit coupling, a Hubbard U or long-range dispersion forces.", "caveats": ["Spin–orbit coupling, which is left out, may narrow this gap. In our tests on 266 insulators with bismuth, pooled over methods from PBE and r²SCAN to hybrids and G₀W₀, it took 0.45 eV off the gap in the median, and up to 1.7."]}, "values": {"volume_Å3_per_atom": 33.79, "density_g_per_cm3": 3.49, "formation_energy_eV_per_atom": -1.661, "band_gap_eV": 3.71, "least_direct_gap_eV": 3.86, "magnetic_order": "none"}, "structure": {"cell": {"a": 11.057}, "sites": [["Cs", "8c", 0.25, 0.25, 0.25], ["Na", "4a", 0, 0, 0], ["Bi", "4b", 0.5, 0.5, 0.5], ["Cl", "24e", 0.2535, 0, 0]], "relaxed_in": "PBE", "starting_structure": "a measured one from the Crystallography Open Database", "before_relaxation": {"space_group": "Fm-3m", "cell": {"a": 10.843}, "sites": [["Cs", "8c", 0.25, 0.25, 0.25], ["Na", "4a", 0, 0, 0], ["Bi", "4b", 0.5, 0.5, 0.5], ["Cl", "24e", 0.2523, 0, 0]]}}, "measured": ["Measured at 298 K: a = 10.843 Å (Majher et al., Chemistry of Materials, 2019; COD 4002957). The relaxed volume is 6.0% larger. In the measured cell, the relaxed fractional coordinates put every atom within 0.02 Å of its measured place."], "notes_on_the_results": {"notes": ["Relaxed Cs₂NaBiCl₆: space group Fm-3m, 10 atoms in the primitive cell, 33.79 Å³ per atom, 3.49 g/cm³", "Neighbours: Cs has 12 Cl at 3.91 Å [CsCl₁₂ cuboctahedron]. Na has 6 Cl at 2.80 Å [NaCl₆ octahedron]. Bi has 6 Cl at 2.73 Å [BiCl₆ octahedron]. Cl has 1 Bi at 2.73 Å, 1 Na at 2.80 Å and 4 Cs at 3.91 Å.", "Formation energy: −1.661 eV per atom, from bcc Cs (space group Im-3m), bcc Na (space group Im-3m), rhombohedral Bi (space group R-3m) and Cl₂ molecules.", "Magnetism: no moments survive from a start with parallel spins.", "Band gap (PBE): 3.71 eV, indirect, from W to L. The least direct gap is 3.86 eV, at L. Spin–orbit coupling, which is left out, may narrow this gap. In our tests on 266 insulators with bismuth, pooled over methods from PBE and r²SCAN to hybrids and G₀W₀, it took 0.45 eV off the gap in the median, and up to 1.7."]}, "run_times": {"this_calculation": ["PBE single point, 2 runs (10 atoms): 4 s (3×3×3 k-mesh, spin-polarised) and 6 s (5×5×5 k-mesh) on 4 vCPUs (AMD EPYC).", "PBE relaxation (10 atoms, 3×3×3 k-mesh, 5 steps): 11 s on 4 vCPUs (AMD EPYC).", "PBE single point with band energies, 2 runs (10 atoms, 3×3×3 k-mesh): 5 s (bands at 13 k-points) and 6 s (bands at 22 k-points) on 4 vCPUs (AMD EPYC).", "Together these used 2.1 vCPU-minutes."]}}